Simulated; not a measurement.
{"formula": "Na2O2", "space_group": "P-62m", "property": "refractive index and optical absorption", "method": {"name": "r²SCAN by independent particles, moved to HSE06's gap, without excitons, local fields, phonons or spin–orbit coupling", "program": "dft", "known_error": "In our tests on 54 crystals with direct gaps over 1.2 eV, it missed the refractive index measured below the gap by 3% on average, while Abbe numbers were about a quarter too high, and absorption near the edge was often only half the measured."}, "notes": ["Local fields, which are strong in a molecule or a molecular ion, would lower the index most along its bonds, and can halve the birefringence.", "The onsets share the error of HSE06's gap. In our tests on 150 semiconductors to which it gave 1 to 4 eV, HSE06 missed the measured gap by 0.3 eV on average, and was up to about 1 eV too narrow in ionic ones.", "The remaining notes are on the crystal's structure and ground state.", "The gap in r²SCAN is typically 20 to 30% too narrow, by our tests."], "values": {"refractive_index_at_long_wavelengths": 1.52, "electronic_permittivity": 2.31, "refractive_index_at_589_nm": 1.54, "refractive_index_at_589_nm_by_polarisation": {"across c": 1.46, "along c": 1.68}, "birefringence_at_long_wavelengths": 0.212, "birefringence_at_589_nm": 0.219, "abbe_number": 49, "onset_of_direct_absorption_at_1_per_μm_eV": 4.43, "onset_above_band_gap_eV": 0.48, "onset_of_direct_absorption_at_10_per_μm_eV": 8.22, "direct_absorption_at_589_nm_per_μm": 0, "efficiency_of_an_ideal_solar_cell_0.5_μm_thick_by_direct_absorption_percent": 0.0}, "structure": {"cell": {"a": 6.156, "c": 4.435}, "sites": [["Na", "3f", 0.2999, 0, 0], ["Na", "3g", 0.6343, 0, 0.5], ["O", "2e", 0, 0, 0.3289], ["O", "4h", "1/3", "2/3", 0.1732]], "relaxed_in": "r²SCAN", "starting_structure": "a measured one from the Crystallography Open Database"}, "ground_state": {"method": "r²SCAN", "program": "dft", "energy_above_hull_meV_per_atom": 0, "magnetic_order": "none"}, "notes_on_the_results": {"notes": ["Every transition is moved up by 1.47 eV, which makes the least direct gap 4.41 eV, as in HSE06. The band gap in HSE06 is 3.95 eV, and without phonons nothing is absorbed between the two.", "The transition across r²SCAN's least direct gap, at A, is weak: its Kane energy 2|p|²/m is 0.47 eV, as a mean over polarisations (0.70 across c and 0.00 along c). That is summed over the 2 transitions within about 0.03 eV of the lowest. No transition at that point up to 3.0 eV higher has a mean Kane energy of 1 eV.", "Some polarisation reaches 1 per μm at 4.42 eV, and at 5.51 eV all of them do, a spread of 1.09 eV. By axis, it is first reached at 4.42 eV across c and 5.51 eV along c.", "Up to 11 eV, the mean ε₂, smoothed, has peaks of 0.21 at 4.9 eV and 5.2 at 9.6 eV."]}, "run_times": {"this_property": ["HSE06 single point with band energies (12 atoms, 80 k-points, bands at 4 k-points): 18 s on 16 vCPUs (AMD EPYC).", "r²SCAN single point with independent-particle optics, 2 runs (12 atoms, 175 k-points): 8 s (1 k-point for the optics, 19 empty bands) and 4.1 min (34 empty bands) on 4 vCPUs (AMD EPYC).", "Together these used 22 vCPU-minutes."]}}